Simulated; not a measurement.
{"formula": "PrVO4", "space_group": "I4_1/amd", "property": "band gap's change with temperature", "method": {"name": "the non-adiabatic theory of Allen, Heine and Cardona, with r²SCAN's electrons and harmonic phonons from displaced atoms in a supercell", "program": "VASP 6.6.1, with our DFT code for the Born charges, the electronic permittivity and the expansion's effect on the gap; UPET 0.3.1 for the learned potentials; phonopy 4.13.0 to test the phonons; and our own scripts for the force constants, the longest polar waves, Fröhlich's estimate and the expansion", "known_error": "In our tests on tetrahedral group IV, III–V and II–VI semiconductors, 12 slopes near 300 K were typically 12% off measurement, mostly too gentle, and 15 zero-point shifts 40% off (most against the values in Miglio et al., arXiv:2011.12765), mostly too large in size, but other crystals may err far more: in LiH the method missed nearly all of the gap's measured fall from 0 to 300 K."}, "notes": ["Each shift, and each change of the cell, is from the static crystal, whose atoms are at rest. A band edge's shift is positive upward in energy. The edges' wave vectors are the ground state's, and a real or warm crystal may order its valleys otherwise. Excitons, spin–orbit coupling and the phonons' anharmonicity are left out.", "The thermal expansion is by the quasi-harmonic approximation to first order, in the learned potential PET-OMat, on a structure that the potential relaxed and DFT didn't. Its strains are put on the cell that is given, and DFT gives their effect on the gap.", "Such potentials' expansions are typically 10 to 20% off measurement, and sometimes far more, and they often err on which axis expands more.", "Of the learned potentials that we use for expansion, no other suits all its elements, to check it by.", "The phonons were calculated in one supercell, of 48 atoms and with one wave vector for its electrons, and interpolated to a mesh of 12×12×12, with a correction for longer polar waves.", "A broadening of the levels by 20 meV leaves the polar phonons' part of the slope unsure by about 20%, and usually too steep.", "Those runs hold the 4f electrons of Pr in the core.", "Fröhlich's binding, αħω, is what the field of the polar phonons alone would give a carrier at its band edge, and is only for comparison. Its mass is the square of the mean of √m over directions and over the edge's bands, a polar phonon's energy from the edge.", "The remaining notes are on the crystal's structure and ground state.", "Pr is calculated as trivalent, with its 4f electrons held in the core, so their moment and levels are left out. Its PAW file is pslibrary's, regenerated with an added f projector that was set by agreement with VASP.", "Pr's filled 4f level can really lie above the anions' bands, and narrow the gap greatly.", "The gap in r²SCAN is usually too narrow, unless a real 4f level lies inside it."], "caution": "Some of these results are doubtful; see the notes after them.", "values": {"slope_at_300_K_meV_per_K": null, "zero_point_shift_meV": null, "shift_at_300_K_meV": null, "change_from_0_to_300_K_meV": null, "band_gap_at_300_K_in_r²SCAN_eV": null, "by_vibrations_at_a_fixed_lattice": {"slope_at_300_K_meV_per_K": -0.64, "zero_point_shift_meV": -465, "shift_at_300_K_meV": -577}, "valence_edge_at_a_fixed_lattice": {"at": "Γ", "slope_at_300_K_meV_per_K": 0.49, "zero_point_shift_meV": 294, "shift_at_300_K_meV": 386}, "conduction_edge_at_a_fixed_lattice": {"at": "Γ", "slope_at_300_K_meV_per_K": -0.14, "zero_point_shift_meV": -171, "shift_at_300_K_meV": -191}, "frohlich_coupling": {"hole": 6.3, "electron": 2.7}, "frohlich_binding_meV": {"hole": 382, "electron": 162}, "frohlich_mass_m_e": {"hole": 6.3, "electron": 1.1}, "mean_electronic_permittivity": 3.9, "mean_static_permittivity": 10.4, "mean_polar_phonon_meV": 60, "mean_phonon_meV": 47, "rms_displacement_along_one_axis_pm": {"O": {"0 K": 6.2, "300 K": 10.2}, "V": {"0 K": 3.8, "300 K": 7.3}, "Pr": {"0 K": 3.2, "300 K": 7.2}}}, "structure": {"origin_choice": 2, "cell": {"a": 7.415, "c": 6.479}, "sites": [["Pr", "4a", 0, 0.75, 0.125], ["V", "4b", 0, 0.25, 0.375], ["O", "16h", 0, 0.0717, 0.2075]], "relaxed_in": "r²SCAN", "starting_structure": "a calculated one from the Materials Project"}, "ground_state": {"method": "r²SCAN", "program": "our DFT code", "energy_above_hull_meV_per_atom": 0, "band_gap_eV": 3.39, "magnetic_order_without_4f_moments": "none"}, "notes_on_the_results": {"notes": ["The expansion changes the volume by +0.49% at 0 K and +0.73% at 300 K, by which temperature it has changed a by +0.16% and c by +0.42%.", "That would move the gap by −10 meV at 0 K and −15 meV at 300 K, with a slope of −0.031 meV/K.", "With that expansion the gap's shifts at 0 and 300 K would be −476 and −592 meV, with a slope of −0.668 meV/K. Those totals are too unsure to be among the values, and the shifts at a fixed lattice aren't those of a real crystal.", "Halving that mesh moves the shifts at 0 and 300 K by 11 and 3 meV, and the slope by 0.03 meV/K.", "A hole couples so strongly that it may well trap itself, which this theory leaves out.", "In VASP's runs for the vibrations, the gap between the wave vectors of the ground state's edges is 3.36 eV before any shift.", "The remaining notes are on the crystal's structure and ground state.", "Learned potentials relaxed some other structures of this formula and put them higher, and DFT didn't calculate them, so one may still be lower."]}, "run_times": {"this_property": ["Our DFT code, r²SCAN single point, 5 runs (12 atoms): from 5 s to 8 s (both of those: 6×6×6 k-mesh) on 4 vCPUs (AMD EPYC), summing to 33 s.", "Our DFT code, r²SCAN DFPT permittivity and Born charges with their ground state (12 atoms, 45 k-points): 78 s on 4 vCPUs (AMD EPYC).", "The learned potential PET-OMat, relaxation, and quasi-harmonic phonons in supercells (12-atom unit cell): 2.5 min on 4 vCPUs (Intel Xeon).", "Our DFT code, r²SCAN single point with band energies, 6 runs (12 atoms, 45 k-points): from 7 s (bands at 38 k-points) to 9 s (bands at 17 k-points) on 4 vCPUs (AMD EPYC), summing to 45 s."]}}